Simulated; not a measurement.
{"material": "amorphous SiO₂/largely crystalline HfO₂ with an oxide layer of 50% Bi and 50% Rb", "family": "dipole layers between amorphous silica and largely crystalline hafnia", "design": {"dopant": "Rb", "codopant": "Bi", "share": 50}, "added_cations_1e14_per_cm2": {"Bi": 3.63, "Rb": 3.63}, "method": "Learned potentials made this structure. NEP89 quenched the two films, and PET-MAD relaxed them, and then, with every mass set to 25 u, melted the middle of the stack at 5000 K, held it at 3200 K for 4.5 ps, cooled it to 1400 K in 9 ps and then to 100 K, and relaxed it. r²SCAN at 500 eV (PAW, Γ point, dipole correction) then relaxed it for up to 12 steps, towards 0.12 eV/Å. Atoms tagged 0 stayed where the potentials put them, and those tagged 2 moved as one body. The undoped stacks' and crystalline oxides' values were calculated beforehand in the DFT code, with the same PAW files. A threshold shift is the vacuum step of a blank, which is the same stack with a layer of HfO₂, less this stack's.", "check_against_measurements": "This method missed its check: for six elements, differences between mean shifts were 0.32 V off, where 0.25 was allowed and predicting no change gives 0.44. That supports a large change's direction, and not its size. The other quantities are unchecked. No measured shift was compared for Bi. No measured shift was compared for Rb.", "limits": "There is no silicon channel, gate metal or fixed charge, and the layer was put at the interface by hand. The potentials have no explicit long-range electrostatics. PET-MAD's energies favour large dipoles more than r²SCAN's do, so it probably exaggerates differences between layers. The slab's free faces can set its gap. The melt's height is fixed by an assumed volume for each oxide, which the added thickness mostly repeats.", "note": "This is one small glass. Its step scatters from glass to glass by 0.6 to 1.2 V, depending on the layer, so only the mean of many is a prediction. A state's shares are as the DFT code divides it among the atoms, and another division would give other shares.", "zero_of_the_shifts": "The blank only adds HfO₂ to HfO₂, which should shift nothing, yet its vacuum step lies 0.26 ± 0.05 V from that of the stack with no layer, for an unknown cause. So the zero of these shifts is unsure by about that much, and those from the blank were mostly more negative than the measured ones.", "threshold_shift_of_all_cells_V": {"mean": -1.422, "standard_error": 0.084, "cells": 125, "mean_from_the_stack_with_no_layer": -1.171}, "r2SCAN": {"vacuum_step_hafnia_less_silica_eV": -0.476, "slab_gap_eV": 3.956, "highest_filled_state_shares": {"O": 0.75, "Si": 0.02, "Hf": 0.02, "Rb": 0.0, "Bi": 0.21}, "lowest_empty_state_shares": {"O": 0.42, "Si": 0.02, "Hf": 0.03, "Rb": 0.03, "Bi": 0.5}, "threshold_shift_V": -1.43, "largest_force_left_eV_per_angstrom": 0.111, "dopants": {"Bi": {"effective_coordination_number": 3.08, "oxygen_bond_angstrom": 2.114, "share_of_its_oxygens_on_Si": 0.77, "share_of_its_oxygens_on_Hf": 0.23}, "Rb": {"effective_coordination_number": 4.84, "oxygen_bond_angstrom": 2.928, "share_of_its_oxygens_on_Si": 0.47, "share_of_its_oxygens_on_Hf": 0.59}}, "Si_O_Si_bridges": 41, "oxygens_on_one_Si": 14, "O_O_bonds": 0}, "structure_from_the_learned_potentials": {"cell_angstrom": [10.5, 10.5, 30.0], "elements": "O O O O O Si O Si O O O O Si O Si O Si O Si O O O O Si O Si Si Si O Si O O O Si O Si Si O Si Si O O Si O O Si O Si O O O O O O O Si Si O O O O Si O O O O O O Si O O Si O Hf O O O O Hf Hf O O Hf O O Hf O O Hf O Hf O O O O O Hf O Hf O O O O O O O Hf O O O Hf Hf Hf O O Hf O Hf Hf O O O Hf Hf Hf O O O O O O Hf Hf Hf O O Hf O O O O O O Hf Rb O O Bi Rb O O Rb Bi Bi O O Rb O O Bi", "tags": "0001011101010110011000000001011011100000001011011100110001011111101111011222212112112211212122221211222212212112211212122211112221121112111112121111111111111111", "positions_angstrom": [[1.98, 3.914, 8.15], [7.871, 2.614, 8.268], [5.545, 5.747, 6.772], [5.76, 0.545, 11.195], [4.013, 0.08, 6.192], [3.651, 0.679, 14.014], [3.294, 5.872, 9.831], [9.437, 10.317, 13.137], [9.98, 6.447, 5.39], [8.413, 4.618, 13.498], [4.756, 4.007, 8.539], [3.771, 1.491, 12.492], [0.583, 4.335, 8.879], [7.384, 9.725, 9.742], [4.306, 0.085, 11.764], [0.914, 9.46, 9.129], [7.845, 2.907, 6.653], [1.51, 2.824, 17.445], [2.067, 0.051, 9.764], [8.814, 4.104, 6.131], [8.344, 1.584, 5.817], [6.611, 7.559, 8.449], [1.002, 4.284, 5.736], [5.262, 9.753, 6.808], [1.362, 9.98, 6.615], [8.335, 0.04, 6.34], [10.143, 5.045, 6.23], [0.679, 4.184, 17.23], [5.351, 8.254, 6.184], [5.959, 6.676, 11.334], [4.527, 0.971, 15.271], [2.798, 0.661, 8.443], [10.339, 9.193, 12.408], [7.356, 0.304, 10.965], [4.199, 4.077, 13.963], [9.176, 7.733, 6.028], [5.084, 4.227, 6.97], [10.095, 8.07, 7.325], [2.203, 3.553, 6.562], [0.196, 9.522, 7.68], [6.27, 3.27, 6.402], [4.989, 9.603, 8.395], [3.999, 4.875, 12.653], [9.394, 0.018, 7.595], [8.212, 1.614, 10.561], [4.524, 4.811, 9.894], [2.123, 1.965, 6.257], [2.048, 5.999, 10.883], [10.109, 4.404, 18.475], [5.878, 5.659, 10.083], [6.756, 10.362, 6.679], [8.835, 9.25, 5.411], [4.239, 9.789, 13.202], [7.501, 6.503, 11.796], [10.26, 2.956, 9.052], [2.582, 0.539, 6.844], [6.294, 7.138, 6.901], [3.309, 9.974, 10.657], [7.734, 7.048, 6.22], [5.596, 8.178, 10.77], [8.514, 4.169, 10.713], [8.586, 5.256, 12.008], [9.942, 6.132, 12.081], [1.544, 7.505, 10.881], [1.279, 1.083, 10.691], [10.331, 5.324, 7.833], [4.332, 3.964, 11.266], [0.897, 4.997, 10.283], [8.707, 2.877, 9.662], [2.468, 5.42, 12.343], [3.7, 4.014, 6.153], [6.087, 8.802, 9.339], [9.966, 1.348, 12.961], [1.761, 7.3, 23.082], [5.258, 0.617, 24.61], [0.01, 0.931, 22.784], [5.257, 3.424, 24.548], [1.834, 2.312, 20.89], [8.761, 2.05, 23.077], [5.238, 0.997, 19.455], [10.419, 4.059, 15.77], [1.758, 0.618, 24.605], [3.487, 3.666, 20.472], [6.856, 5.029, 18.856], [5.262, 8.678, 24.556], [5.262, 7.301, 23.087], [9.326, 10.036, 14.721], [1.837, 7.534, 20.928], [3.511, 9.966, 24.182], [3.654, 10.338, 18.828], [0.012, 9.968, 24.18], [8.805, 4.801, 20.51], [3.51, 0.932, 22.79], [8.761, 5.865, 24.607], [5.256, 5.864, 24.61], [7.014, 8.709, 22.605], [1.884, 1.132, 18.832], [0.01, 6.184, 22.788], [8.506, 1.083, 19.071], [6.992, 7.526, 18.922], [1.759, 5.864, 24.603], [3.51, 6.184, 22.787], [1.757, 3.425, 24.543], [7.01, 6.185, 22.795], [3.668, 2.322, 18.972], [3.504, 3.454, 22.593], [0.008, 4.714, 24.172], [5.287, 7.562, 20.945], [0.01, 8.705, 22.602], [8.647, 2.294, 20.934], [10.45, 3.45, 20.415], [3.506, 4.714, 24.174], [5.259, 2.05, 23.081], [8.784, 0.903, 17.154], [3.692, 5.086, 18.943], [7.012, 9.967, 24.186], [5.221, 10.043, 20.847], [1.759, 2.049, 23.074], [7.046, 8.876, 20.429], [1.764, 8.676, 24.551], [8.759, 3.426, 24.546], [0.005, 3.455, 22.589], [1.946, 6.285, 19.114], [5.309, 6.235, 19.433], [10.497, 8.646, 20.498], [8.946, 9.934, 20.2], [7.008, 3.458, 22.595], [7.01, 0.935, 22.796], [8.762, 8.677, 24.559], [1.62, 4.772, 20.382], [6.856, 2.324, 18.998], [7.008, 4.715, 24.179], [7.026, 3.716, 20.487], [3.444, 8.995, 20.409], [8.704, 7.526, 20.933], [8.765, 0.618, 24.607], [8.659, 6.122, 18.861], [1.552, 9.974, 20.179], [5.286, 4.83, 20.872], [6.816, 10.282, 18.901], [10.44, 1.769, 19.253], [3.519, 8.708, 22.6], [0.03, 7.249, 19.008], [8.762, 7.304, 23.088], [4.15, 3.6, 16.526], [3.571, 7.588, 18.915], [8.634, 6.195, 16.824], [1.358, 2.12, 12.513], [6.512, 2.516, 13.634], [1.205, 0.066, 17.275], [7.941, 10.278, 12.38], [7.062, 9.432, 16.224], [10.458, 1.106, 15.918], [9.609, 5.822, 15.017], [5.234, 2.313, 21.003], [2.019, 0.76, 14.121], [2.994, 8.833, 16.234], [4.944, 6.248, 12.51], [1.559, 5.567, 17.24], [10.019, 7.875, 10.863]]}, "structure_after_r2SCAN": {"cell_angstrom": [10.5, 10.5, 30.0], "elements": "O O O O O Si O Si O O O O Si O Si O Si O Si O O O O Si O Si Si Si O Si O O O Si O Si Si O Si Si O O Si O O Si O Si O O O O O O O Si Si O O O O Si O O O O O O Si O O Si O Hf O O O O Hf Hf O O Hf O O Hf O O Hf O Hf O O O O O Hf O Hf O O O O O O O Hf O O O Hf Hf Hf O O Hf O Hf Hf O O O Hf Hf Hf O O O O O O Hf Hf Hf O O Hf O O O O O O Hf Rb O O Bi Rb O O Rb Bi Bi O O Rb O O Bi", "tags": "0001011101010110011000000001011011100000001011011100110001011111101111011222212112112211212122221211222212212112211212122211112221121112111112121111111111111111", "positions_angstrom": [[1.98, 3.914, 8.15], [7.871, 2.614, 8.268], [5.545, 5.747, 6.772], [5.739, 0.592, 11.133], [4.013, 0.08, 6.192], [3.589, 0.444, 14.013], [3.326, 5.82, 9.868], [9.27, 10.05, 13.066], [9.98, 6.447, 5.39], [7.981, 4.633, 13.333], [4.756, 4.007, 8.539], [3.728, 1.402, 12.581], [0.583, 4.335, 8.879], [7.362, 9.769, 9.643], [4.33, 0.086, 11.75], [0.914, 9.46, 9.129], [7.845, 2.907, 6.653], [0.595, 2.547, 17.242], [2.064, 0.042, 9.764], [8.814, 4.104, 6.131], [8.344, 1.584, 5.817], [6.611, 7.559, 8.449], [1.002, 4.284, 5.736], [5.262, 9.753, 6.808], [1.362, 9.98, 6.615], [8.335, 0.04, 6.34], [10.143, 5.045, 6.23], [-0.255, 3.886, 17.009], [5.351, 8.254, 6.184], [5.978, 6.704, 11.272], [4.332, 0.712, 15.36], [2.798, 0.661, 8.443], [10.281, 8.996, 12.392], [7.327, 0.315, 10.889], [4.34, 4.083, 14.012], [9.176, 7.733, 6.028], [5.084, 4.227, 6.97], [10.095, 8.07, 7.325], [2.203, 3.553, 6.562], [0.196, 9.522, 7.68], [6.27, 3.27, 6.402], [4.989, 9.603, 8.395], [4.119, 4.803, 12.66], [9.394, 0.018, 7.595], [8.243, 1.602, 10.556], [4.57, 4.778, 9.91], [2.123, 1.965, 6.257], [2.103, 5.921, 10.938], [9.192, 4.151, 18.249], [5.9, 5.664, 10.043], [6.756, 10.362, 6.679], [8.835, 9.25, 5.411], [4.321, 9.688, 13.134], [7.557, 6.62, 11.628], [10.26, 2.956, 9.052], [2.582, 0.539, 6.844], [6.294, 7.138, 6.901], [3.309, 9.984, 10.653], [7.734, 7.048, 6.22], [5.575, 8.201, 10.739], [8.464, 4.184, 10.619], [8.466, 5.24, 11.918], [9.889, 5.979, 12.13], [1.598, 7.428, 11.019], [1.248, 1.047, 10.702], [10.331, 5.324, 7.833], [4.447, 3.909, 11.271], [0.909, 5.001, 10.281], [8.707, 2.867, 9.648], [2.558, 5.286, 12.361], [3.7, 4.014, 6.153], [6.088, 8.811, 9.316], [9.853, 1.071, 13.012], [0.788, 6.957, 22.775], [4.286, 0.274, 24.302], [-0.962, 0.587, 22.476], [4.285, 3.081, 24.24], [0.876, 1.976, 20.588], [7.789, 1.707, 22.77], [4.296, 0.66, 19.121], [9.432, 3.786, 15.592], [0.786, 0.274, 24.298], [2.537, 3.344, 20.175], [5.91, 4.719, 18.572], [4.29, 8.334, 24.248], [4.289, 6.958, 22.779], [8.958, 9.657, 14.593], [0.876, 7.198, 20.627], [2.539, 9.622, 23.874], [2.683, 10.005, 18.569], [-0.96, 9.624, 23.872], [7.828, 4.473, 20.25], [2.538, 0.588, 22.482], [7.789, 5.522, 24.3], [4.284, 5.52, 24.302], [6.042, 8.366, 22.297], [0.954, 0.817, 18.674], [-0.962, 5.84, 22.48], [7.544, 0.774, 18.753], [6.004, 7.215, 18.627], [0.787, 5.52, 24.296], [2.538, 5.841, 22.48], [0.784, 3.081, 24.235], [6.038, 5.842, 22.487], [2.728, 1.996, 18.684], [2.532, 3.11, 22.285], [-0.964, 4.37, 23.864], [4.302, 7.235, 20.638], [-0.962, 8.361, 22.294], [7.663, 1.957, 20.616], [9.474, 3.143, 20.132], [2.534, 4.371, 23.866], [4.287, 1.706, 22.773], [7.85, 0.678, 16.814], [2.714, 4.76, 18.645], [6.039, 9.624, 23.878], [4.29, 9.717, 20.53], [0.787, 1.706, 22.766], [6.086, 8.564, 20.118], [0.791, 8.332, 24.244], [7.787, 3.082, 24.239], [-0.967, 3.112, 22.282], [0.973, 5.967, 18.857], [4.335, 5.91, 19.13], [9.546, 8.353, 20.203], [7.995, 9.614, 19.88], [6.036, 3.115, 22.287], [6.038, 0.592, 22.488], [7.79, 8.333, 24.252], [0.671, 4.442, 20.12], [5.903, 2.013, 18.664], [6.036, 4.372, 23.871], [6.051, 3.38, 20.181], [2.506, 8.654, 20.127], [7.739, 7.19, 20.598], [7.793, 0.275, 24.299], [7.694, 5.848, 18.65], [0.614, 9.665, 19.984], [4.312, 4.506, 20.564], [5.885, 9.956, 18.578], [9.471, 1.472, 18.962], [2.547, 8.364, 22.292], [-0.911, 6.965, 18.717], [7.789, 6.96, 22.78], [3.258, 3.292, 16.282], [2.591, 7.262, 18.618], [7.717, 6.009, 16.603], [1.238, 1.885, 12.618], [6.537, 2.493, 14.46], [0.254, -0.284, 17.152], [7.86, 10.092, 12.22], [6.352, 8.958, 15.861], [9.671, 0.856, 15.812], [8.985, 5.742, 14.995], [4.29, 1.972, 20.685], [1.948, 0.434, 14.073], [1.969, 8.542, 15.964], [5.023, 6.207, 12.469], [0.592, 5.293, 16.932], [10.059, 7.687, 10.844]]}, "run_times": ["melt and quench of 2 cells with the learned potential PET-MAD, 64 runs (160 atoms): 1,852 to 6,949 s each on 4 vCPUs (AMD EPYC, Intel Xeon).", "r²SCAN relaxation, 125 runs (160 atoms): 99 to 931 s each on 16 vCPUs (AMD EPYC, Intel Xeon).", "HSE06 single point, 3 runs (160 atoms): 389 to 431 s each on 16 vCPUs (AMD EPYC)."]}